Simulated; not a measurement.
{"formula": "RbEuZrF7", "space_group": "Cmcm", "property": "relaxed structure and formation energy", "method": {"name": "r²SCAN", "program": "dft", "known_error": "On oxides and halides in our tests, it missed measured formation enthalpies by 0.07 eV per atom and volumes by 1% on average. Its competing phases and elements may have used any of our builds. Put on one zero, their energies agreed within 0.13 meV per atom in nine of ten, but about one magnetic run in fifty ended in another state."}, "notes": ["A learned potential took the relaxation's first steps, and DFT finished it. No distortion of lower symmetry was looked for, except any that an order of spins or orbitals brings, so the crystal may be unstable against one.", "The hull is built from a list of measured and predicted phases of these elements, in the same method. Most of those were relaxed by a learned potential and then loosely by DFT, which in a few left the potential's cell as it was.", "In our tests the cohesive energies of 22 transition metals missed by 0.4 eV per atom on average, and a compound carries its elements' errors in proportion.", "A label such as F1 counts that element's sites, in the structure's order.", "Our list of phases has no other structure of this formula, so none was compared.", "r²SCAN can make the volume of a compound of divalent Eu 5% too small.", "r²SCAN can choose the wrong magnetic order, or give one to a crystal that really has none."], "caution": "Some of these results are doubtful; see the notes after them.", "values": {"formation_energy_eV_per_atom": -3.898, "energy_above_hull_meV_per_atom": 23, "cohesive_energy_eV_per_atom": 5.38, "band_gap_eV": 0.51, "gap_is_direct": true, "least_direct_gap_eV": 0.51, "density_g_per_cm3": 4.27, "volume_Å3_per_atom": 17.97, "magnetic_order": "ferromagnetic", "kind_of_order_is_decided_in_this_method": false, "net_moment_μB_per_formula_unit": 7.0, "dimensions_of_bonding": 3, "is_polar": false, "nearest_neighbours_Å": {"Zr–F": 2.03, "Eu–F": 2.37, "Rb–F": 2.98}, "neighbours": {"Rb": "10 F (4 at 2.98, 2 at 3.19 and 4 at 3.21 Å)", "Eu": "7 F at 2.37 to 2.46 Å [EuF₇ pentagonal bipyramid]", "Zr": "7 F at 2.03 to 2.12 Å [ZrF₇ pentagonal bipyramid]", "F1": "1 Zr at 2.05 Å and 1 Eu at 2.37 Å", "F2": "1 Zr at 2.03 Å, 1 Eu at 2.41 Å and 1 Rb at 3.19 Å", "F3 and F4": "1 Zr at 2.11 to 2.12 Å, 1 Eu at 2.43 to 2.46 Å and 2 Rb at 2.98 to 3.21 Å"}, "shortest_distances_of_other_pairs_Å": {"Eu–Zr": 3.82, "Rb–Zr": 3.99}, "lowest_mixture_of_other_formulas": [{"formula": "RbZrF5", "space_group": "P-1", "share_of_atoms": 0.583, "formation_energy_eV_per_atom": -3.841, "structure_is_from": "the Materials Project"}, {"formula": "Eu3F7", "space_group": "Pnma", "share_of_atoms": 0.333, "formation_energy_eV_per_atom": -4.212, "structure_is_by_analogy": true}, {"formula": "Rb2ZrF6", "space_group": "C2/c", "share_of_atoms": 0.075, "formation_energy_eV_per_atom": -3.681, "structure_is_by_analogy": true}, {"formula": "Zr", "share_of_atoms": 0.008}], "energy_above_that_mixture_meV_per_atom": 23}, "structure": {"cell": {"a": 7.203, "b": 11.366, "c": 8.781}, "sites": [["Rb", "4a", 0, 0, 0], ["Eu", "4c", 0, 0.3175, 0.25], ["Zr", "4c", 0, 0.7065, 0.25], ["F", "4c", 0, 0.5263, 0.25], ["F", "8f", 0, 0.2799, 0.5198], ["F", "8g", 0.1686, 0.859, 0.25], ["F", "8g", 0.2204, 0.152, 0.25]], "relaxed_in": "r²SCAN", "before_relaxation": {"source": "a guess, made by putting other elements into another crystal's structure, and relaxing or resizing it with learned potentials", "space_group": "Cmcm", "cell": {"a": 7.137, "b": 11.417, "c": 8.766}, "sites": [["Rb", "4a", 0, 0, 0], ["Eu", "4c", 0, 0.315, 0.25], ["Zr", "4c", 0, 0.7028, 0.25], ["F", "4c", 0, 0.523, 0.25], ["F", "8f", 0, 0.28, 0.5194], ["F", "8g", 0.1696, 0.8555, 0.25], ["F", "8g", 0.2177, 0.1477, 0.25]]}}, "notes_on_the_results": {"notes": ["The lowest orders that were compared lie within 1 meV per magnetic atom of each other, so in this method the crystal would order only below about 10 K, if at all, unless other pairs of spins couple more strongly.", "Through its 7 F, Eu shares edges with 2 Zr, and corners with 3 Zr. Through its 7 F, Zr shares edges with 2 Eu, and corners with 3 Eu. That count leaves out Rb.", "The formation energy is relative to bcc Rb, distorted bcc Eu (antiferromagnetic in r²SCAN), ω-Zr (lower in r²SCAN than its usual form) and F₂ molecules.", "The Rb₂ZrF₆ in the mixture lies 5 meV per atom below a measured form, which is in space group P-3m1 (COD 1534286).", "The relaxed crystal is itself among the listed phases, one built by analogy with a form of RbCaZrF₇.", "The magnetic order is undecided, since the lowest states are too close to rank with confidence.", "The band gap is direct, at the zone-boundary point k = (0, 1, 0). Both edges of the gap belong to the majority spin. r²SCAN puts europium's filled 4f states too high, so the real gap may be much wider than r²SCAN's. Here k is in the reciprocal axes of the conventional cell."]}, "run_times": {"relaxation_and_ground_state": ["The learned potential PET-OMat, first guess at the structure, which DFT may not use (20 atoms): 9 s on 4 vCPUs (AMD EPYC).", "r²SCAN single point, 5 runs (20 atoms, spin-polarised): from 19 s (45 k-points, light settings) to 26 s (36 k-points) on 4 vCPUs, summing to 1.9 min.", "r²SCAN single point, 11 runs (spin-polarised): from 14 s (20 atoms, 64 k-points, light settings) to 64 s (40 atoms, 90 k-points) on 16 vCPUs (Intel Xeon), summing to 5.7 min.", "r²SCAN relaxation (20 atoms, 60 k-points, spin-polarised, 5 steps): 28 s on 16 vCPUs (Intel Xeon).", "r²SCAN single point with band energies, 2 runs (20 atoms, 180 k-points, spin-polarised): 32 s (bands at 11 k-points) and 64 s (bands at 80 k-points) on 16 vCPUs (Intel Xeon).", "Together these used 2.2 vCPU-hours."]}}